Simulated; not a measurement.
{"formula": "Cu3Au", "space_group": "Pm-3m", "property": "relaxed structure and ground state", "method": {"name": "r²SCAN+D3", "program": "dft", "in_general": "The crystal is relaxed with density functional theory in a plane-wave PAW code, using r²SCAN+D3, with spin. That is r²SCAN, a meta-GGA functional, with the D3(BJ) correction for dispersion forces. DFT starts from a learned potential's guess (PET-MAD or PET-OMat) where that lies near the starting structure, and from the starting structure too where the guess goes far. A few collinear magnetic orders are tried wherever a moment survives, and the relaxation keeps the starting symmetry unless such an order lowers it. All this is at 0 K, for perfectly ordered crystals, without zero-point energy, spin–orbit coupling or a Hubbard U. D3 adds an attraction between pairs of atoms, whose strength goes by their elements and their numbers of neighbours. It is used with Becke–Johnson damping and without its three-body term. D4 has one, but its pair terms differ too, since they depend on charges and have other fitted numbers. In the binding between layers, chains or molecules, that difference outweighed the triples in about half of 38 crystals that we compared. For some elements the pairs' strength can change abruptly with the number of neighbours, which put steps of up to 75 meV per atom in the energies of their measured crystals as we scaled the cells. Such steps turned up with Cr, Mn, Fe, Co, Ni, Ge, Mo, Tc, Ru, Pd, In, Sn, W, Re, Tl and Pb, though seldom with some of them."}, "structure": {"cell": {"a": 3.707}, "sites": [["Cu", "3c", 0, 0.5, 0.5], ["Au", "1a", 0, 0, 0]], "relaxed_in": "r²SCAN+D3", "starting_structure": "a measured one from the Crystallography Open Database", "before_relaxation": {"space_group": "Pm-3m", "cell": {"a": 3.74}, "sites": [["Cu", "3c", 0, 0.5, 0.5], ["Au", "1a", 0, 0, 0]]}}, "values": {"volume_Å3_per_atom": 12.74, "density_g_per_cm3": 12.63, "formation_energy_eV_per_atom": -0.037, "band_gap_eV": 0.0, "magnetic_order": "none"}, "measured": ["Measured at an unlisted temperature: a = 3.740 Å (Crystal Structures, page 89, 1973; COD 9013496). The relaxed volume is 2.6% smaller."], "notes_on_the_results": {"notes": ["Relaxed Cu₃Au: space group Pm-3m, 4 atoms in the primitive cell, 12.74 Å³ per atom, 12.63 g/cm³", "Neighbours: Cu has 8 Cu at 2.62 Å and 4 Au at 2.62 Å [cuboctahedron]. Au has 12 Cu at 2.62 Å [cuboctahedron]. The shortest Au–Au distance is 3.71 Å.", "Formation energy: −0.037 eV per atom, from fcc Cu (space group Fm-3m) and fcc Au (space group Fm-3m).", "Magnetism: no moments. No lower state came from starting with parallel spins.", "Band gap (r²SCAN+D3): none, so it is a metal. The density of states at the Fermi level, averaged over about 0.1 eV, is 0.26 per eV per atom."]}, "run_times": {"this_calculation": ["r²SCAN+D3 single point, 4 runs (4 atoms): from 2 s (686 k-points, light settings) to 7 s (686 k-points, spin-polarised, light settings) on 4 vCPUs (AMD EPYC), summing to 19 s.", "r²SCAN+D3 relaxation, 2 runs (4 atoms): 10 s (686 k-points, 5 steps) and 13 s (4,394 k-points, 3 steps) on 4 vCPUs (AMD EPYC).", "r²SCAN+D3 single point with band energies (4 atoms, 864 k-points, bands at 146 k-points): 6 s on 4 vCPUs (AMD EPYC).", "s-dftd3, D3 dispersion energies at several volumes (4 atoms): 2 s on 4 vCPUs (AMD EPYC).", "Together these used 3.3 vCPU-minutes."]}}